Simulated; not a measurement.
{"material": "ZrO2 with Ca on 3.12% of the cation sites and compensating vacancies on 1.56% of the O sites, as a (111) film at +1% biaxial strain", "series": ["Fluorite oxides with 1 Ca on cation sites and 1 anion vacancy, in a cell of 32 formula units, as a (111) film at +1% strain: the host changes", "ZrO2 with 1 X on cation sites and 1 anion vacancy, in a cell of 32 formula units, as a (111) film at +1% strain: the element X changes", "ZrO2 with 1 Ca on cation sites and 1 anion vacancy, in a cell of 32 formula units, as a (111) film: the strain changes"], "method": "Plane-wave PAW DFT in our DFT code, with static nuclei, in a neutral periodic cell of 32 formula units, Zr31CaO63. Structures were searched with the learned potential PET-MAD, which also proposed the steps, and relaxed on r²SCAN+rVV10's forces at the k-point (¼, ¼, ¼). Values in r²SCAN, PBEsol and LDA are each relaxed again in that functional, on its own lattice, and HSE06's are single points on the r²SCAN+rVV10 structures. Energies, gaps and charges are taken on four k-points that include Γ, after a search for lower electronic states, which also tries spin in the main method, and in the others if the gap is narrow. A gap is between the last filled and the first empty level there, a defect's included. The smooth cutoff is centred at 570 eV, or 510 eV in HSE06. The film is a bulk cell with no surfaces, whose plane is held at this strain from the same composition's stress-free polar phase (positive is tensile). It can stretch and shear out of that plane. The polar phase's long axis is a, its polar and spacer layers alternate along b, and its polar axis is c. Space groups are those of the pure oxides. The starting state was tested for a plateau by relaxing its atoms further, towards 0.001 eV/Å, and then its cell if they moved, and any fall of over 0.5 meV per formula unit was kept. The reversed states and any minimum on a route weren't tested so. The cations are in one fixed quasi-random arrangement. Coordinations are Hoppe's effective ones, with their weighted bond lengths. The dopants' and vacancies' sites aren't searched again in the reversed state, so it can differ in energy. Uniform reversal is a climbing elastic band on which the rows of anions along c are held in step, as is the ions' net shift along a and b. The atoms are otherwise free. A barrier is its top over the starting state. That top wasn't tested for a second unstable direction, so a lower way may lie beside it. The polarisation is half the charge that a reversal moves along c, by Berry phases. Those phases, and the images' and the reversed state's energies, are at (¼, ¼, ¼). The steepest slope is the field along c at which the band's own path would run downhill throughout. Nothing is relaxed in a field, so it only estimates the intrinsic coercive field. Real films switch by nuclei and moving walls, at lower fields. The free path holds no atoms, and its barrier depends on the cell's size. It was searched with PET-MAD, on which its way between the saddles rests. The other methods have only the saddle that is highest in the main one.", "known_errors": ["The checks against measurements give mean differences, for r²SCAN+rVV10 unless another method is named. Our marks were set beforehand. A value's is in brackets, and changes between compositions or stresses have to be within 50% of their size, with 80% going the right way.", "The polarisation by the tetragonal route, against spontaneous ones inferred from Y-doped HfO2 films: 12% off on 3 values (mark 20%). This met our marks.", "That polarisation, against √3 times the remanent one of (111) HfO2 films with Ce, Y or Zr: 2.1 times as large on 5 values (mark 20%); the changes are 46% off; 2 of 2 go the right way. This missed our marks. A remanent value counts only the part of a film that is polar and switches.", "The steepest slope of a uniform reversal's energy against its polarisation, on the route where it's least, against the coercive fields along c of (111) HfO2 films with Ce, Y or Zr: 7.7 times as large on 5 values (mark 50%). This missed our marks. Films switch by nuclei and moving walls.", "Barriers have no measured values. Other dopants weren't checked, nor the effects of vacancies or strain.", "VASP's r²SCAN+rVV10 differs by 4% on 22 barriers (of 74 meV per formula unit on average).", "In undoped crystals, on 24 barriers (of 106 meV per formula unit on average), the differences from the RPA are 5% for r²SCAN+rVV10, 7% for r²SCAN, 5% for PBEsol, 9% for LDA and 12% for HSE06.", "The free path is searched twice, the second time harder, and the lower sound one is kept. ", "Our DFT code warns that the Berry phases' mesh is coarse, but 2×2×4 k-points changed 15 polarisations by 0.3% at most.", "Another quasi-random arrangement of the dopants changed 48 uniform barriers by 11% on average, and 37 meV per formula unit at most."], "starting_state": {"r²SCAN+rVV10": {"a_b_c_A": [5.296, 5.087, 5.117], "angles_deg": [90.7, 90.7, 90.7], "volume_per_cation_site_A3": 34.45, "by_element": {"Ca": {"coordination": 6.0, "bond_A": 2.31, "bader_charge_e": 1.58}, "Zr": {"coordination": 6.6, "bond_A": 2.148, "bader_charge_e": 2.69}, "O": {"coordination": 3.4, "bond_A": 2.15, "bader_charge_e": -1.35}}, "mean_anion_shifts_from_fluorite_A": {"tetragonal_along_a": 0.351, "polar_along_c": 0.265, "antipolar_along_c": 0.26}, "mean_stress_in_the_plane_GPa": 3.3}, "gap_eV": {"r²SCAN+rVV10": 3.88, "HSE06": 5.01}}, "uniform_reversal": {"by the tetragonal structure": {"motion": "The threefold oxygens go back through their fluorite sites, and the same layers end polar.", "barrier_meV_per_formula_unit": {"r²SCAN+rVV10": 25.7, "r²SCAN": 25.4, "PBEsol": 25.4, "HSE06": 23.9}, "polarisation_uC_per_cm2": {"r²SCAN+rVV10": 46.1, "r²SCAN": 44.2, "PBEsol": 47.0, "LDA": 48.7}, "steepest_slope_as_a_field_there_and_back_MV_per_cm": {"r²SCAN+rVV10": [7.4, 5.0], "r²SCAN": [7.7, 4.7], "PBEsol": [7.4, 5.2], "LDA": [6.6, 6.3]}, "reversed_state's_energy_meV_per_formula_unit": {"r²SCAN+rVV10": 11.3, "r²SCAN": 10.5, "PBEsol": 10.1, "LDA": 10.3}, "r²SCAN+rVV10": {"tetragonal_minimum": "yes", "polarisation_normal_to_the_film_uC_per_cm2": 26.5, "anions'_mean_travel_against_the_cations_A": 0.51, "effective_charge_of_an_anion_over_that_travel_e": -1.97, "images": {"charge_switched_uC_per_cm2": [0.0, 6.2, 12.5, 18.8, 24.2, 35.8, 46.1, 56.0, 64.8, 71.8, 79.6, 86.0, 92.1], "energy_meV_per_formula_unit": [0.0, 4.8, 14.6, 22.3, 24.6, 17.6, 11.3, 15.9, 23.3, 25.6, 21.6, 14.8, 11.3], "largest_force_left_eV_per_A": 0.04}}, "top": {"r²SCAN+rVV10": {"a_b_c_A": [5.263, 5.097, 5.114], "angles_deg": [90.6, 91.1, 90.9], "volume_per_cation_site_A3": 34.29, "by_element": {"Ca": {"coordination": 6.4, "bond_A": 2.312, "bader_charge_e": 1.58}, "Zr": {"coordination": 6.3, "bond_A": 2.138, "bader_charge_e": 2.69}, "O": {"coordination": 3.2, "bond_A": 2.142, "bader_charge_e": -1.35}}, "mean_anion_shifts_from_fluorite_A": {"tetragonal_along_a": 0.305, "polar_along_c": -0.126, "antipolar_along_c": -0.109}, "mean_stress_in_the_plane_GPa": 1.4}, "gap_eV": {"r²SCAN+rVV10": 4.25, "HSE06": 5.38}}}, "with the layers changing roles": {"motion": "The spacer layers turn polar as the polar ones turn into spacers. Halfway is the Pbcn structure, or the tetragonal one where the antipolar shift vanishes.", "barrier_meV_per_formula_unit": {"r²SCAN+rVV10": 36.4, "r²SCAN": 35.4, "PBEsol": 36.5, "LDA": 34.9, "HSE06": 35.1}, "polarisation_uC_per_cm2": {"r²SCAN+rVV10": 47.0, "r²SCAN": 45.0, "PBEsol": 47.8, "LDA": 49.6}, "steepest_slope_as_a_field_there_and_back_MV_per_cm": {"r²SCAN+rVV10": [7.3, 7.0], "r²SCAN": [7.1, 6.5], "PBEsol": [7.3, 7.2], "LDA": [7.9, 6.6]}, "reversed_state's_energy_meV_per_formula_unit": {"r²SCAN+rVV10": 14.7, "r²SCAN": 14.1, "PBEsol": 15.0, "LDA": 16.5}, "antipolar_shift_near_halfway_A": {"r²SCAN+rVV10": 0.01, "r²SCAN": 0.01, "PBEsol": 0.01, "LDA": 0.01}, "r²SCAN+rVV10": {"polarisation_normal_to_the_film_uC_per_cm2": 27.1, "anions'_mean_travel_against_the_cations_A": 0.521, "effective_charge_of_an_anion_over_that_travel_e": -1.97, "images": {"charge_switched_uC_per_cm2": [0.0, 7.3, 14.8, 31.3, 42.8, 58.7, 72.0, 72.0, 75.6, 80.6, 87.0, 94.0], "energy_meV_per_formula_unit": [0.0, 6.2, 17.6, 25.0, 23.8, 15.2, 25.4, 36.3, 36.3, 35.1, 29.7, 20.3, 14.7], "largest_force_left_eV_per_A": 0.06}}, "top": {"r²SCAN+rVV10": {"a_b_c_A": [5.271, 5.102, 5.11], "angles_deg": [90.7, 91.1, 90.8], "volume_per_cation_site_A3": 34.34, "by_element": {"Ca": {"coordination": 6.4, "bond_A": 2.323, "bader_charge_e": 1.59}, "Zr": {"coordination": 6.2, "bond_A": 2.136, "bader_charge_e": 2.69}, "O": {"coordination": 3.2, "bond_A": 2.14, "bader_charge_e": -1.35}}, "mean_anion_shifts_from_fluorite_A": {"tetragonal_along_a": 0.308, "polar_along_c": -0.126, "antipolar_along_c": 0.117}, "mean_stress_in_the_plane_GPa": 1.6}, "gap_eV": {"r²SCAN+rVV10": 4.19, "HSE06": 5.31}}}, "across the cation planes": {"motion": "The threefold oxygens go on through a plane of cations, by the Pbcm structure. That moves charge the opposite way to the other two routes.", "barrier_meV_per_formula_unit": {"r²SCAN+rVV10": 137.7, "r²SCAN": 147.4, "PBEsol": 139.4, "LDA": 140.7, "HSE06": 165.9}, "polarisation_uC_per_cm2": {"r²SCAN+rVV10": 66.9, "r²SCAN": 68.3, "PBEsol": 66.7, "LDA": 66.7}, "steepest_slope_as_a_field_there_and_back_MV_per_cm": {"r²SCAN+rVV10": [16.1, 14.5], "r²SCAN": [16.3, 15.3], "PBEsol": [16.2, 15.1], "LDA": [18.0, 15.5]}, "reversed_state's_energy_meV_per_formula_unit": {"r²SCAN+rVV10": -0.4, "r²SCAN": -0.6, "PBEsol": -0.5, "LDA": -0.3}, "r²SCAN+rVV10": {"polarisation_normal_to_the_film_uC_per_cm2": 38.5, "anions'_mean_travel_against_the_cations_A": 0.728, "effective_charge_of_an_anion_over_that_travel_e": -2.01, "images": {"charge_switched_uC_per_cm2": [0.0, 7.8, 17.6, 30.2, 46.3, 64.9, 83.7, 100.9, 115.0, 125.7, 133.7], "energy_meV_per_formula_unit": [0.0, 7.4, 34.1, 76.9, 119.1, 137.1, 120.1, 78.3, 34.8, 7.5, -0.4], "largest_force_left_eV_per_A": 0.06}}, "top": {"r²SCAN+rVV10": {"a_b_c_A": [5.329, 5.032, 5.055], "angles_deg": [92.1, 91.0, 90.9], "volume_per_cation_site_A3": 33.85, "by_element": {"Ca": {"coordination": 5.3, "bond_A": 2.298, "bader_charge_e": 1.59}, "Zr": {"coordination": 6.0, "bond_A": 2.131, "bader_charge_e": 2.67}, "O": {"coordination": 3.1, "bond_A": 2.121, "bader_charge_e": -1.34}}, "mean_anion_shifts_from_fluorite_A": {"tetragonal_along_a": 0.35, "polar_along_c": 0.612, "antipolar_along_c": 0.611}, "mean_stress_in_the_plane_GPa": 4.0}, "gap_eV": {"r²SCAN+rVV10": 3.81, "HSE06": 4.87}}}}, "easiest_uniform_route": {"r²SCAN+rVV10": "by the tetragonal structure", "r²SCAN": "by the tetragonal structure", "PBEsol": "by the tetragonal structure", "HSE06": "by the tetragonal structure"}, "lowest_free_path_found": {"search": "PET-MAD relaxed 14 paths, towards 3 reversed states. The one that was kept, by its r²SCAN+rVV10 top, began as the route by the tetragonal structure, taken as a moving front. It has 2 high summits in PET-MAD, of which r²SCAN+rVV10 refined 1.", "barrier_meV_per_formula_unit": {"r²SCAN+rVV10": 21.5, "r²SCAN": 22.3, "PBEsol": 21.2, "LDA": 16.3, "HSE06": 22.0}, "r²SCAN+rVV10": {"barrier_eV_per_cell": 0.69, "barrier_over_the_lowest_uniform_one": 0.84, "rows_of_oxygen_at_the_top": {"under a fifth of the way": 0, "on their way": 8, "over four fifths of the way": 0}}, "top": {"r²SCAN+rVV10": {"a_b_c_A": [5.252, 5.102, 5.109], "angles_deg": [90.7, 91.3, 91.0], "volume_per_cation_site_A3": 34.21, "by_element": {"Ca": {"coordination": 6.4, "bond_A": 2.331, "bader_charge_e": 1.59}, "Zr": {"coordination": 6.4, "bond_A": 2.141, "bader_charge_e": 2.69}, "O": {"coordination": 3.2, "bond_A": 2.145, "bader_charge_e": -1.35}}, "mean_anion_shifts_from_fluorite_A": {"tetragonal_along_a": 0.298, "polar_along_c": 0.127, "antipolar_along_c": 0.103}, "mean_stress_in_the_plane_GPa": 1.8}, "gap_eV": {"r²SCAN+rVV10": 4.29, "HSE06": 5.43}}}, "changes": {"from": "ZrO2 with Ca on 3.12% of the cation sites and compensating vacancies on 1.56% of the O sites, as a (111) film at 0% biaxial strain", "the barrier to uniform reversal by the tetragonal structure, in meV per formula unit": {"r²SCAN+rVV10": -6.8, "r²SCAN": -6.4, "PBEsol": -6.4, "HSE06": -7.0, "methods_agree_on_the_sign": "yes"}, "the barrier to uniform reversal with the layers changing roles, in meV per formula unit": {"r²SCAN+rVV10": -5.4, "r²SCAN": -5.0, "PBEsol": -5.0, "LDA": -5.0, "HSE06": -4.8, "methods_agree_on_the_sign": "yes"}, "the barrier to uniform reversal across the cation planes, in meV per formula unit": {"r²SCAN+rVV10": 4.3, "r²SCAN": 3.4, "PBEsol": 2.7, "LDA": 4.1, "HSE06": 2.7, "methods_agree_on_the_sign": "yes"}, "the barrier on the lowest free path found, in meV per formula unit": {"r²SCAN": -5.4, "PBEsol": -5.6, "LDA": -4.8, "HSE06": -5.2, "methods_agree_on_the_sign": "yes"}, "the polarisation that reverses by the tetragonal structure, in μC/cm²": {"r²SCAN+rVV10": -2.4, "r²SCAN": -2.6, "PBEsol": -2.4, "LDA": -2.2, "methods_agree_on_the_sign": "yes"}, "the polarisation that reverses across the cation planes, in μC/cm²": {"r²SCAN+rVV10": 1.6, "r²SCAN": 1.7, "PBEsol": 1.5, "LDA": 1.3, "methods_agree_on_the_sign": "yes"}}, "r²SCAN+rVV10_structure_at_the_top_by_the_tetragonal_structure": {"cell_A": [[10.527, -0.037, -0.079], [-0.125, 10.193, -0.079], [-0.125, -0.037, 10.228]], "fractional_positions": {"Ca": "0.9973 0.0049 0.0260", "Zr": "0.9933 0.0049 0.5289; 0.0090 0.2399 0.2725; 0.0098 0.2459 0.7772; 0.9937 0.5047 0.0276; 0.9946 0.4948 0.5171; 0.0090 0.7501 0.2765; 0.0196 0.7320 0.7607; 0.2541 0.9998 0.2706; 0.2572 0.0083 0.7802; 0.2402 0.2450 0.0266; 0.2406 0.2468 0.5277; 0.2566 0.5045 0.2788; 0.2641 0.5072 0.7827; 0.2360 0.7466 0.0300; 0.2453 0.7514 0.5266; 0.4904 0.0077 0.0286; 0.4862 0.0126 0.5272; 0.5038 0.2506 0.2757; 0.5109 0.2561 0.7770; 0.4891 0.5103 0.0344; 0.4906 0.5112 0.5303; 0.5102 0.7491 0.2818; 0.5199 0.7516 0.7804; 0.7554 0.0017 0.2675; 0.7429 0.0123 0.7610; 0.7425 0.2380 0.0238; 0.7437 0.2479 0.5164; 0.7576 0.4984 0.2702; 0.7618 0.5043 0.7718; 0.7407 0.7404 0.0326; 0.7518 0.7479 0.5231", "O": "0.1468 0.1233 0.1543; 0.1003 0.1142 0.3986; 0.1440 0.1124 0.6452; 0.1144 0.1249 0.8907; 0.0814 0.3578 0.1252; 0.1608 0.3638 0.3813; 0.0825 0.3535 0.6242; 0.1696 0.3645 0.8779; 0.1433 0.6104 0.1467; 0.1035 0.6171 0.3977; 0.1488 0.6170 0.6508; 0.1110 0.6151 0.8977; 0.1008 0.8547 0.1406; 0.1656 0.8616 0.3807; 0.0898 0.8552 0.6212; 0.1484 0.8641 0.8768; 0.3924 0.1363 0.1484; 0.3493 0.1345 0.3987; 0.3921 0.1432 0.6496; 0.3581 0.1384 0.9011; 0.3348 0.3945 0.1276; 0.4138 0.3935 0.3778; 0.3325 0.3988 0.6258; 0.4209 0.3992 0.8759; 0.3905 0.6389 0.1543; 0.3540 0.6350 0.4025; 0.4009 0.6436 0.6530; 0.3599 0.6407 0.9045; 0.3393 0.8955 0.1208; 0.4142 0.8911 0.3775; 0.3356 0.9002 0.6249; 0.4181 0.8954 0.8710; 0.6394 0.1120 0.1434; 0.5990 0.1168 0.3930; 0.6392 0.1293 0.6413; 0.6020 0.1160 0.8925; 0.5838 0.3574 0.1231; 0.6626 0.3593 0.3727; 0.5864 0.3722 0.6293; 0.6750 0.3555 0.8702; 0.6396 0.6150 0.1551; 0.6041 0.6199 0.4052; 0.6525 0.6299 0.6538; 0.6094 0.6153 0.9034; 0.5865 0.8578 0.1260; 0.6673 0.8594 0.3778; 0.5943 0.8775 0.6337; 0.6841 0.8617 0.8793; 0.8804 0.1438 0.1546; 0.8513 0.1227 0.4023; 0.8908 0.1312 0.6470; 0.8527 0.1246 0.8919; 0.8305 0.3987 0.1117; 0.9090 0.3812 0.3711; 0.8338 0.3907 0.6204; 0.9213 0.3997 0.8668; 0.8935 0.6325 0.1486; 0.8519 0.6253 0.3985; 0.9011 0.6237 0.6413; 0.8636 0.6550 0.8923; 0.8400 0.8830 0.1302; 0.9101 0.8785 0.3900; 0.8513 0.8777 0.6571"}}, "run_times": ["tighter r²SCAN+rVV10 relaxations of the phases in our DFT code, 6 runs (95 atoms): 46 to 110 s each on 8 vCPUs (AMD EPYC, AMD EPYC 9755, Intel Xeon).", "one route's r²SCAN+rVV10 relaxations and elastic bands in our DFT code, with starts and steps from PET-MAD, 3 runs (95 atoms): 613 to 1,006 s each on 8 vCPUs (AMD EPYC, Intel Xeon).", "a search for paths with PET-MAD, and its r²SCAN+rVV10 saddles in our DFT code, 2 runs (95 atoms): 1,673 to 1,805 s each on 16 vCPUs (Intel Xeon).", "r²SCAN+rVV10 single points in our DFT code, with a search for lower electronic states and Bader charges (95 atoms): 1,525 s on 8 vCPUs (Intel Xeon).", "the phases, bands and saddle relaxed again in r²SCAN, in our DFT code, with steps from PET-MAD (95 atoms): 1,794 s on 8 vCPUs (Intel Xeon).", "tighter r²SCAN relaxations of the phases in our DFT code (95 atoms): 255 s on 8 vCPUs (Intel Xeon).", "r²SCAN single points in our DFT code, with a search for lower electronic states (95 atoms): 515 s on 8 vCPUs (AMD EPYC).", "the phases, bands and saddle relaxed again in PBEsol, in our DFT code, with steps from PET-MAD (95 atoms): 2,235 s on 8 vCPUs (Intel Xeon).", "tighter PBEsol relaxations of the phases in our DFT code (95 atoms): 421 s on 8 vCPUs (Intel Xeon).", "PBEsol single points in our DFT code, with a search for lower electronic states (95 atoms): 117 s on 8 vCPUs (AMD EPYC).", "the phases, bands and saddle relaxed again in LDA, in our DFT code, with steps from PET-MAD (95 atoms): 1,657 s on 8 vCPUs (Intel Xeon).", "tighter LDA relaxations of the phases in our DFT code (95 atoms): 160 s on 8 vCPUs (Intel Xeon).", "LDA single points in our DFT code, with a search for lower electronic states (95 atoms): 146 s on 8 vCPUs (Intel Xeon).", "HSE06 single points in our DFT code, with a search for lower electronic states (95 atoms): 1,813 s on 16 vCPUs (AMD EPYC).", "r²SCAN+rVV10 single points in our DFT code, with a search for lower electronic states and Berry phases (95 atoms): 3,586 s on 8 vCPUs (Intel Xeon).", "r²SCAN single points in our DFT code, with a search for lower electronic states and Berry phases (95 atoms): 1,791 s on 8 vCPUs (Intel Xeon).", "PBEsol single points in our DFT code, with a search for lower electronic states and Berry phases (95 atoms): 762 s on 8 vCPUs (Intel Xeon).", "LDA single points in our DFT code, with a search for lower electronic states and Berry phases (95 atoms): 469 s on 8 vCPUs (Intel Xeon)."]}